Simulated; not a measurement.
{"formula": "LiRhSn4", "space_group": "I4/mcm", "property": "Seebeck coefficient against doping and temperature", "of": {"carriers": "electrons"}, "method": {"name": "Boltzmann equation at a constant relaxation time, on HSE06's bands with spin–orbit coupling, as our own script fitted them to its levels and r²SCAN's", "program": "The DFT code and BoltzTraP2 26.3.1", "known_error": "In our tests on five undoped semimetals at 300 K, it had the wrong sign in two, and missed the measured coefficients by 8 to 79 μV/K, while it gave another, Fe₂VAl, a false gap of about 1 eV. In later tests with the DFT code on ScAs and WSi₂, whose bands overlap by over 1 eV, it had the right signs, and missed their small coefficients by up to 7 μV/K. Our only test on a doped crystal whose bands overlap by over 0.1 eV in r²SCAN was Cu₃SbSe₄, which is really a semiconductor, and there it missed measured coefficients by up to 370 μV/K."}, "notes": ["Each mass is that of one parabolic band with as many electrons and the same conductivity or Seebeck coefficient. Those are of the electrons alone, and count the undoped crystal's own among them.", "The values without an axis are for grains of all orientations side by side.", "While one sign of carrier conducts, the coefficient depends on how the relaxation time changes with energy, and not on its length. The second set of values has scattering in proportion to the density of states, which in doped crystals missed measurements by more, nearly always falling short, and sometimes had the wrong sign. Among undoped semimetals it had the measured sign in CoSi, NbP, NbAs, TaAs and ScAs, but on r²SCAN's bands not in Fe₂VAl.", "Doping only moves the Fermi level in the static crystal's bands, which is crude at 10²¹ per cm³. Phonon drag and polarons are left out, and whether the crystal can be so doped or so heated isn't calculated."], "caution": "Some of these results are doubtful; see the notes after them.", "values": {"seebeck_coefficient_microvolt_per_K": null}, "structure": {"cell": {"a": 6.639, "c": 11.406}, "sites": [["Li", "4c", 0, 0, 0], ["Rh", "4a", 0, 0, 0.25], ["Sn", "16l", 0.1594, 0.6594, 0.1362]], "relaxed_in": "r²SCAN", "starting_structure": "a measured one from the Crystallography Open Database"}, "ground_state": {"method": "r²SCAN", "program": "dft", "energy_above_hull_meV_per_atom": 0, "magnetic_order": "none"}, "notes_on_the_results": {"notes": ["The interpolation misses further points by about 15 meV and puts a band edge 48 meV beyond every calculated level, which is more than our check allows. So the figures are only a guide, and aren't counted as this crystal's values.", "The bands are r²SCAN's, corrected by a fit to HSE06's own levels at 47 k-points. Near the edges the fit misses a point that is left out of it by about 16 meV, on average.", "The bands have an overlap of 0.75 eV, against an overlap of 0.66 eV in r²SCAN with spin–orbit coupling. A narrow gap or an overlap can change much with the method, and these results with it. HSE06 was made self-consistent on a thin k-mesh, which can widen a narrow gap by about 0.05 eV.", "Within 0.3 eV of their bottom, the conduction bands have minima at a point near k = (0.28, 0, 0) (4 valleys), at the zone-boundary point k = (0, 0, 1) (one valley, 0.02 eV higher), at a point near k = (0, 0, 0.72) (2 valleys, 0.03 eV higher) and at a point near k = (0.15, 0.13, 0.78) (8 valleys, 0.07 eV higher). Here k is in the reciprocal axes of the conventional cell. Valleys with a barrier of under 15 meV between them count as one.", "BoltzTraP2 interpolated the bands from 636 k-points that symmetry leaves distinct, and misses further points in and around the overlap by about 15 meV.", "If the real crystal has a gap, even HSE06 may leave it too narrow or closed, since the structure was relaxed without one, which can move the bonds that set it.", "The undoped crystal's own electrons and holes change the coefficient by 10 μV/K or more up to 10²¹ per cm³ at 300 K, up to 10²¹ at 600 K and up to 10²¹ at 900 K, and the second set's often at heavier doping and lower temperature too. Those values hang on the overlap, and on giving electrons and holes the same relaxation time.", "The undoped values hang on the overlap, and the coefficient above all on the assumption that electrons and holes have the same relaxation time.", "The highest power factor is sought among the dopings of 10¹⁷ to 10²¹ per cm³ that give the coefficient the carriers' own sign, and leave the Fermi level within 0.5 eV of the overlap. At 600 and 900 K it is still rising at one of those limits. At 300, 600 and 900 K its coefficient is under 100 μV/K in size, so the carriers' own conduction of heat would leave a poor thermoelectric."]}, "run_times": {"this_property": ["r²SCAN+SOC single point with band energies, 13 runs (12 atoms, 200 k-points): from 13 s (bands at 5 k-points) to 45 s (bands at 88 k-points) on 16 vCPUs, summing to 6.8 min.", "Gaussian-process model of a hybrid's correction to the bands, 4 runs: 2 s each on 4 vCPUs (Intel Xeon), summing to 8 s.", "HSE06+SOC single point with band energies, 3 runs (12 atoms, 16 k-points, light settings): from 1.9 min to 2.7 min (both of those: bands at 12 k-points) on 16 vCPUs (AMD EPYC), summing to 7.2 min.", "BoltzTraP2, band interpolation and Boltzmann transport (12 atoms, 11 bands, 636 irreducible k-points): 12 s on 4 vCPUs (Intel Xeon).", "BoltzTraP2, band interpolation and search for valleys (12 atoms, 11 bands, 636 irreducible k-points): 9 s on 4 vCPUs (Intel Xeon).", "Together these used 3.8 vCPU-hours."]}}